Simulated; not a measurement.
{"formula": "Mg2Zn3SeS4", "space_group": "I-4m2", "property": "point defect", "of": {"defect": "Li on Mg's site"}, "method": {"name": "r²SCAN supercell at one k-point, searched from several starting structures in PBEsol, corrected for its size, and set against HSE06's band edges", "program": "VASP 6.6.1, with our DFT code for the band edges and the permittivity, and pydefect 0.10.1 for the correction", "known_error": "Twenty-four acceptors' levels were 0.26 eV from measured ones on average, and mostly too deep, and localised holes were up to 0.8 eV too deep; formation energies were 0.5 eV off for Schottky and Frenkel pairs, nearly all in halides, and a like calculation of neutral oxygen vacancies was 0.8 eV off."}, "notes": ["Charges from +1 to −1 were calculated, in a supercell of 90 atoms whose images lie 11.7 Å apart. There, at one mean-value k-point, away from Γ, VASP relaxed ten defect structures with PBEsol, and then, with r²SCAN, the best at each charge that the defect held. A relaxation stops, often at its first step in the second functional, once it is predicted to gain under 4 meV more in the first or 8 meV in the second, and that gain is counted. One that runs out of steps may have up to 50 meV left. The size correction (after Kumagai and Oba) uses a static permittivity of 7.5 to 7.9 by axis.", "The remaining notes are on the crystal's structure and ground state.", "The gap in r²SCAN is typically 20 to 30% too narrow, by our tests."], "caution": "Some of these results are doubtful; see the notes after them.", "values": {"host_band_gap_eV": 3.53, "stable_charges": [0, -1], "further_charges_may_be_stable": true, "transition_levels": [{"charges": "0/-1", "above_valence_band_eV": 1.02, "below_conduction_band_eV": 2.51, "kind": "hole localised at the defect"}], "formation_energy_with_fermi_level_at_valence_band_top_eV": {"+1": 1.59, "0": 0.77, "-1": 1.79}, "formation_energy_with_fermi_level_in_mid_gap_eV": 0.03, "growth_for_these_energies": {"favours_the_defect": "most", "chemical_potentials_from_elements_at_0_K_eV": {"Li": -2.14, "Mg": -3.09}, "in_equilibrium_with": ["the phases into which the crystal would decompose, in its place", "elemental Se", "solid MgS from the Materials Project", "solid ZnS from the Materials Project", "solid ZnSe from the Materials Project", "solid Li₂Se from the Materials Project"]}, "unpaired_electrons": {"0": 1, "-1": 0}, "capture_of_a_carrier": {"charge_before": 0, "captures": "electron", "zero_phonon_line_eV": 2.51, "relaxation_energy_eV": 0.55, "mean_phonon_energy_meV": 38, "huang_rhys_factor": 14.4, "classical_barrier_to_nonradiative_capture_eV": 1.75, "emission_peak_if_radiative_eV": 1.96, "emission_width_at_300_K_eV": 0.43}}, "structure": {"cell": {"a": 3.917, "c": 27.898}, "sites": [["Mg", "4e", 0, 0, 0.1925], ["Zn", "2a", 0, 0, 0], ["Zn", "4e", 0, 0, 0.4066], ["Se", "2c", 0, 0.5, 0.25], ["S", "4f", 0, 0.5, 0.0467], ["S", "4f", 0, 0.5, 0.6403]], "relaxed_in": "r²SCAN", "starting_structure": "a calculated one, made by putting other elements into a structure from the Materials Project or the Crystallography Open Database and relaxing it with the learned potential PET-OMat"}, "ground_state": {"method": "r²SCAN", "program": "our DFT code", "energy_above_hull_meV_per_atom": 41, "magnetic_order": "none"}, "notes_on_the_results": {"notes": ["Aligned by the mean electrostatic potential, HSE06's valence-band top lies 0.45 eV below r²SCAN's, and its conduction-band bottom 0.12 eV above r²SCAN's, whose gap is 2.96 eV with the supercell's settings. Unless it is said below, a deep level stays put while those edges move, so its depth changes by that edge's shift.", "At the level (0/−1) the hole is localised on a pair of Se that were 3.78 Å apart. Its energy is taken from the orbital that it empties, in the distorted cell with that orbital filled, since r²SCAN would spread it out, and moves with the valence-band top from r²SCAN to HSE06. It isn't known whether the defect can turn positive, since no starting structure put a second hole into the first one's distortion.", "At a charge of −1, it has 2 S at 2.40 Å and 2 Se at 2.48 Å, where Mg had 2 S at 2.44 Å and 2 Se at 2.53 Å. At a charge of 0 the defect has the localised hole. It is shared by two Se, which close from 3.78 to 3.53 Å and hold 41% of its orbital each.", "These energies put the crystal 41 meV per atom above its competing phases of other formulas, so it is taken as level with them, which narrows the chemical potentials' range or fixes them.", "At a charge of 0 the defect can capture an electron from the conduction-band bottom, which frees 2.51 eV. The atoms then move, by 2.5 amu^½ Å in mass-weighted distance, and give 0.55 eV to phonons, so the emission peaks at 1.96 eV. Of that relaxation, 0.12 eV is the correction for the cell's size, mostly for the ions' polarisation beyond it. The motion and its forces are only those within the cell. By the forces that set off that motion, the phonons' mean energy is 38 meV, and so the Huang–Rhys factor is 14. That makes the band 0.34 eV wide at half its height in the cold, and 0.43 eV at 300 K. The two states' parabolas cross 1.8 eV up, which is the classical barrier to capture without light. Any error in HSE06's gap passes into these energies. Stiff modes rule the phonons' mean energy, so the Huang–Rhys factor is a lower bound. In our tests in GaN, this method's emission peaks were 0.15 to 0.9 eV too low.", "With the Fermi level less than 1.73 eV below the conduction-band bottom its energy is below zero, so it would form until it had pushed the Fermi level back.", "Only the nearest neighbours are listed, so longer bonds may be left out. HSE06 often makes so wide a gap too narrow, by a few tenths of an eV or, in the widest, by over 2 eV, so levels may lie further from one edge or both than is given, and one just inside the true gap may be missed. The edges' error also passes into the formation energies of charged states, and of those with a shallow or localised carrier."]}, "run_times": {"this_property": ["Our DFT code, r²SCAN single point (10 atoms, 49 k-points): 7 s on 4 vCPUs (AMD EPYC).", "Our DFT code, HSE06 single point with band energies (10 atoms, 49 k-points, bands at 2 k-points): 62 s on 16 vCPUs (AMD EPYC).", "Our DFT code, r²SCAN single point with band energies (10 atoms, 144 k-points, bands at 4 k-points): 10 s on 4 vCPUs (AMD EPYC).", "Our DFT code, r²SCAN DFPT Γ-point phonons, permittivity and Born charges with their ground state (10 atoms, 81 k-points, further k-points of its own for the field's response): 51 s on 4 vCPUs (AMD EPYC 9R45).", "pydefect, finite-size charge corrections, 17 runs: 2 to 5 s each on 4 vCPUs (AMD EPYC), summing to 47 s.", "Its runs, timed or not, include those on the perfect crystal, and any on an element, but not those behind its hull of competing phases."]}}